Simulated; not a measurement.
{"formula": "C10H10O4", "space_group": "P-1", "property": "band gap", "method": {"name": "HSE06, without phonons or spin–orbit coupling, but for the values that name the coupling", "program": "dft", "known_error": ""}, "notes": ["Coordinates of k are in the reciprocal axes of the conventional cell."], "structure": {"cell": {"a": 6.904, "b": 7.925, "c": 8.34, "alpha": 98.85, "beta": 114.2, "gamma": 93.37}, "sites": [["C", "2i", 0.0192, 0.0982, 0.3786], ["C", "2i", 0.0554, 0.0806, 0.6762], ["C", "2i", 0.0741, 0.1765, 0.5552], ["C", "2i", 0.111, 0.3619, 0.3078], ["C", "2i", 0.1153, 0.1678, 0.8616], ["C", "2i", 0.3575, 0.6761, 0.0899], ["C", "2i", 0.4318, 0.8237, 0.4381], ["C", "2i", 0.4405, 0.7895, 0.7293], ["C", "2i", 0.4566, 0.9228, 0.3224], ["C", "2i", 0.4742, 0.8985, 0.6139], ["H", "2i", -0.0021, 0.4314, 0.3435], ["H", "2i", 0.1123, 0.0844, 0.9554], ["H", "2i", 0.1205, 0.4, 0.1913], ["H", "2i", 0.1332, 0.3126, 0.6044], ["H", "2i", 0.2032, 0.6391, 0.0904], ["H", "2i", 0.2688, 0.3871, 0.4208], ["H", "2i", 0.343, 0.6482, 0.9537], ["H", "2i", 0.3777, 0.6866, 0.3958], ["H", "2i", 0.4676, 0.8565, 0.8643], ["H", "2i", 0.4784, 0.6051, 0.1726], ["O", "2i", 0.0354, 0.1809, 0.2541], ["O", "2i", 0.1654, 0.3234, 0.9128], ["O", "2i", 0.3839, 0.6341, 0.6823], ["O", "2i", 0.4204, 0.8589, 0.1519]], "relaxed_in": "r²SCAN+rVV10", "starting_structure": "a measured one from the Crystallography Open Database"}, "values": {"band_gap_eV": 2.45, "gap_type": "direct", "valence_top_at": "zone-boundary point k = (0, 0.5, 0)", "conduction_bottom_at": "zone-boundary point k = (0, 0.5, 0)", "least_direct_gap_eV": 2.45, "band_gap_with_spin_orbit_eV": 2.45}, "ground_state": {"method": "r²SCAN+rVV10", "program": "dft", "energy_above_hull_meV_per_atom": 276, "band_gap_eV": 1.67, "magnetic_order": "none"}, "notes_on_the_results": {"notes": ["Spin–orbit coupling doesn't change the gap in r²SCAN on this structure, and so is taken not to change HSE06's.", "The remaining notes are on the crystal's structure and ground state.", "Its volume ends 6% smaller than in the measured structure from which it began. The calculation leaves out thermal and zero-point expansion."]}, "run_times": {"this_property": ["HSE06 single point with band energies (48 atoms, 36 k-points, bands at 6 k-points): 27 s on 32 vCPUs (Intel Xeon).", "r²SCAN single point, 2 runs (48 atoms): 8 s (112 k-points) and 16 s (36 k-points) on 16 vCPUs.", "r²SCAN single point with band energies, 3 runs (48 atoms, 36 k-points): from 5 s (bands at 24 k-points) to 33 s (bands at 124 k-points) on 16 vCPUs, summing to 43 s.", "r²SCAN+SOC single point with band energies (48 atoms, 36 k-points, with a search for the band edges over many further k-points): 24 s on 16 vCPUs (Intel Xeon).", "Together these used 39 vCPU-minutes.", "Of these, the runs added for a study of the band edges with spin–orbit coupling (methods run: r²SCAN, r²SCAN+SOC) used 24 vCPU-minutes.", "A calculation may also rest on runs that weren't added for it."]}}